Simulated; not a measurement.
{"formula": "Sr3Cu2Cd2Sb4", "space_group": "P-3m1", "property": "electric field gradients and quadrupole couplings", "method": {"name": "r²SCAN+rVV10", "program": "dft", "known_error": "In our tests on 74 crystals, 83 quadrupole couplings of various elements lay typically 10% from the measured ones, and within 25% four times in five, though small ones can be far off."}, "notes": ["The gradients are for atoms at rest. Vzz is the tensor's principal value of largest size. A coupling is the size of eQVzz/h, for the isotope's tabulated quadrupole moment Q (Stone, IAEA, INDC(NDS)-0833, 2021). A site's number counts its element's sites in the structure's order.", "Spin–orbit coupling is left out, which can move the gradients at and beside Sb. In our tests it moved some heavy elements' by next to nothing, and Bi's in Bi₂Se₃ by over half.", "The remaining notes are on the crystal's structure and ground state.", "With spin–orbit coupling a gap in r²SCAN+rVV10 is usually too narrow, so it needn't be nearer the real one than the gap without."], "caution": "The crystal's structure or ground state is in some doubt; see the notes after the results.", "structure": {"cell": {"a": 4.589, "c": 16.632}, "sites": [["Sr", "1a", 0, 0, 0], ["Sr", "2c", 0, 0, 0.2605], ["Cu", "2d", "1/3", "2/3", 0.1317], ["Cd", "2d", "1/3", "2/3", 0.5598], ["Sb", "2d", "1/3", "2/3", 0.3804], ["Sb", "2d", "1/3", "2/3", 0.8698]], "relaxed_in": "r²SCAN+rVV10", "starting_structure": "a calculated one from the Alexandria database"}, "values": {"sites": {"Sr1": {"Vzz_1e21_V_per_m2": -0.43, "asymmetry": 0.0, "isotope": "87Sr", "quadrupole_coupling_size_MHz": 3.17, "highest_NQR_line_MHz": 0.528}, "Sr2": {"Vzz_1e21_V_per_m2": -0.21, "asymmetry": 0.0, "isotope": "87Sr", "quadrupole_coupling_size_MHz": 1.55, "highest_NQR_line_MHz": 0.258}, "Cu": {"Vzz_1e21_V_per_m2": 7.02, "asymmetry": 0.0, "Vzz_axis": "along c", "isotope": "63Cu", "quadrupole_coupling_size_MHz": 37.3, "highest_NQR_line_MHz": 18.7}, "Cd": {"Vzz_1e21_V_per_m2": 2.97, "asymmetry": 0.0}, "Sb1": {"Vzz_1e21_V_per_m2": 4.52, "asymmetry": 0.0, "isotope": "121Sb", "quadrupole_coupling_size_MHz": 59.4, "highest_NQR_line_MHz": 17.8}, "Sb2": {"Vzz_1e21_V_per_m2": -10.4, "asymmetry": 0.0, "isotope": "121Sb", "quadrupole_coupling_size_MHz": 137, "highest_NQR_line_MHz": 41.0}}}, "ground_state": {"method": "r²SCAN+rVV10", "program": "dft", "energy_above_hull_meV_per_atom": 12, "magnetic_order": "none"}, "notes_on_the_results": {"notes": ["By Löwdin's projections, Cu's d orbitals hold 9.81 electrons, and dxy + dx²−y² − (dxz + dyz)/2 − dz² is −0.04, with z along the axis of Vzz. These counts move charge from anions to cations, so they compare only between sites with like neighbours, and to about 0.03 electron. A positive imbalance makes Vzz more positive, but uneven p orbitals, which aren't counted, often outweigh it.", "The remaining notes are on the crystal's structure and ground state.", "In r²SCAN+rVV10, a gap as narrow as this crystal's is often half the real one, or less."]}, "run_times": {"this_property": ["r²SCAN+rVV10 single point with electric field gradients (11 atoms, 192 k-points): 28 s on 4 vCPUs (Intel Xeon).", "r²SCAN+rVV10 single point (11 atoms, 192 k-points): 46 s on 4 vCPUs (Intel Xeon).", "Together these used 4.9 vCPU-minutes."]}}